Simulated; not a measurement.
{"formula": "KCe2Te6", "space_group": "Amm2", "property": "relaxed structure and formation energy", "method": {"name": "r²SCAN+rVV10", "program": "dft", "known_error": "On compounds with a large volume per atom in our tests, it missed measured formation enthalpies by 0.06 eV per atom and volumes by 1.7% on average. Its competing phases and elements may have used any of our builds. Put on one zero, their energies agreed within 0.13 meV per atom in nine of ten, but about one magnetic run in fifty ended in another state."}, "notes": ["A learned potential took the relaxation's first steps, and DFT finished it. No distortion of lower symmetry was looked for, except any that an order of spins or orbitals brings, so the crystal may be unstable against one.", "The values with spin–orbit coupling rest on a further run, with no atom moved and the spins started along c. All the others leave it out.", "The hull is built from a list of measured and predicted phases of these elements, in the same method. Most of those were relaxed by a learned potential and then loosely by DFT, which in a few left the potential's cell as it was.", "The states at the Fermi level are averaged over about 0.1 eV.", "A label such as Ce1 counts that element's sites, in the structure's order.", "The formation energy is relative to bcc K, fcc Ce and trigonal Te.", "Our list of phases has no other structure of this formula, so none was compared.", "r²SCAN leaves the 4f electron of trivalent Ce at the Fermi level, which can make an insulator a metal. A partly filled 4f shell has several states in r²SCAN, and a calculation can end in one that is up to 0.1 eV per atom above the lowest.", "r²SCAN+rVV10 can give a metal moments that are too large, or that the real one lacks, and can choose the wrong order.", "The moment on Ce is the spin alone, without the orbital moment, which opposes the spin and is usually larger."], "values": {"formation_energy_eV_per_atom": -1.213, "energy_above_hull_meV_per_atom": 56, "cohesive_energy_eV_per_atom": 3.95, "band_gap_eV": 0.0, "states_at_fermi_level_per_eV_per_atom": 0.47, "unenhanced_sommerfeld_coefficient_mJ_per_K2_per_mol_of_atoms": 1.11, "density_g_per_cm3": 5.74, "volume_Å3_per_atom": 34.87, "magnetic_order": "antiferromagnetic", "kind_of_order_is_decided_in_this_method": true, "net_moment_μB_per_formula_unit": 0.0, "formation_energy_with_spin_orbit_eV_per_atom": -1.217, "band_gap_with_spin_orbit_eV": 0.0, "states_at_fermi_level_with_spin_orbit_per_eV_per_atom": 0.53, "dimensions_of_bonding": 3, "is_polar": true, "nearest_neighbours_Å": {"Te–Te": 2.92, "Ce–Te": 3.11, "K–Te": 3.55}, "neighbours": {"K": "8 Te (4 at 3.55 and 4 at 3.66 Å)", "Ce1 and Ce2": "8 Te at 3.11 to 3.22 Å", "Te1 and Te2": "4 Ce at 3.11 to 3.22 Å", "Te3 and Te4": "2 Te at 2.92 to 3.12 Å, 2 Ce at 3.21 to 3.22 Å and 2 K at 3.55 to 3.66 Å"}, "lowest_mixture_of_other_formulas": [{"formula": "CeTe3", "space_group": "Cmcm", "share_of_atoms": 0.622, "formation_energy_eV_per_atom": -1.173, "structure_is_from": "the Materials Project"}, {"formula": "KCeTe2", "space_group": "R-3m", "share_of_atoms": 0.267, "formation_energy_eV_per_atom": -1.666, "structure_is_by_analogy": true}, {"formula": "K2Te3", "space_group": "Pnma", "share_of_atoms": 0.111, "formation_energy_eV_per_atom": -0.858, "structure_is_from": "the Materials Project"}], "energy_above_that_mixture_meV_per_atom": 56}, "structure": {"cell": {"a": 6.049, "b": 4.39, "c": 23.637}, "sites": [["K", "2a", 0, 0, 0], ["Ce", "2a", 0, 0, 0.185], ["Ce", "2b", 0.5, 0, 0.8246], ["Te", "2a", 0, 0, 0.7784], ["Te", "2b", 0.5, 0, 0.2273], ["Te", "4c", 0.2428, 0, 0.6072], ["Te", "4c", 0.2583, 0, 0.4022]], "relaxed_in": "r²SCAN+rVV10", "before_relaxation": {"source": "a calculated one, made by putting other elements into a structure from the Materials Project or the Crystallography Open Database and relaxing it with the learned potential PET-OMat", "space_group": "Amm2", "cell": {"a": 6.16, "b": 4.432, "c": 23.919}, "sites": [["K", "2a", 0, 0, 0], ["Ce", "2a", 0, 0, 0.186], ["Ce", "2b", 0.5, 0, 0.8235], ["Te", "2a", 0, 0, 0.78], ["Te", "2b", 0.5, 0, 0.2293], ["Te", "4c", 0.2399, 0, 0.6113], ["Te", "4c", 0.2598, 0, 0.3979]]}}, "notes_on_the_results": {"notes": ["Through its 8 Te, each Ce shares faces with 2 Ce, edges with 4 Ce, and corners with 2 Ce. That count leaves out K."]}, "run_times": {"relaxation_and_ground_state": ["r²SCAN+rVV10 single point, 2 runs (9 atoms): 30 s (120 k-points, light settings) and 51 s (36 k-points, spin-polarised) on 4 vCPUs (Intel Xeon).", "r²SCAN+rVV10 single point, 6 runs (spin-polarised): from 44 s (18 atoms, 81 k-points, light settings) to 20 min (36 atoms, 96 k-points) on 16 vCPUs, summing to 34 min.", "r²SCAN+rVV10 relaxation, with its SCF unconverged (9 atoms, 120 k-points, spin-polarised): 5.9 min on 16 vCPUs (Intel Xeon).", "r²SCAN+rVV10 relaxation, 4 runs (spin-polarised): from 8.5 min (9 atoms, 384 k-points, 5 steps) to 31 min (9 atoms, 120 k-points, 9 steps) on 16 vCPUs, summing to 66 min.", "r²SCAN+rVV10 single point, 11 runs (spin-polarised): from 76 s (9 atoms, 120 k-points, light settings) to 6.4 min (18 atoms, 192 k-points) on 16 vCPUs (Intel Xeon), summing to 31 min.", "r²SCAN+rVV10 relaxation, 4 runs (36 atoms, spin-polarised): from 15 min (96 k-points, 9 steps) to 43 min (40 k-points, 10 steps) on 16 vCPUs (Intel Xeon), summing to 2.0 h.", "r²SCAN+rVV10 single point with band energies (36 atoms, 96 k-points, bands at 128 k-points, spin-polarised): 19 min on 16 vCPUs (Intel Xeon).", "r²SCAN+rVV10 single point with density of states (36 atoms, 16 k-points, 128-point k-mesh for the density of states, spin-polarised): 4.3 min on 16 vCPUs (Intel Xeon).", "r²SCAN+rVV10+SOC single point with density of states (36 atoms, 16 k-points, 128-point k-mesh for the density of states): 24 min on 16 vCPUs (Intel Xeon).", "Together these used 81 vCPU-hours."]}}